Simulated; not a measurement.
{"formula": "MgMn3Te4", "space_group": "P-4m2", "property": "lattice thermal conductivity", "of": {"temperature_K": 300}, "method": {"name": "the phonons' Boltzmann equation with three-phonon, four-phonon and isotope scattering but none by spins, and wave-like tunnelling between branches, on forces from r²SCAN+rVV10", "program": "The DFT code, phono3py 4.13 and FourPhonon 1.3, with our own scripts for the force constants", "known_error": "In our test of r²SCAN near 300 K on 44 crystals that are bonded in three dimensions, it lay typically 13% above single crystals' measured values and 50% above polycrystals', and one in ten was off by a factor of 2. None of those was a metal or a magnet, or held hydrogen."}, "notes": ["The crystal is taken as perfectly ordered, and any mixing of its elements on one kind of site, as in a solid solution, would usually lower the conductivity, and greatly if their masses differ widely.", "The conductivity is a mean over directions, for the perfect lattice as it is at 0 K, whether or not that survives to this temperature.", "The force constants were fitted to the forces in 68 randomly displaced supercells, with Born charges found by perturbation theory with PBEsol+U, on the crystal as relaxed in that, with a U of 3.9 eV on Mn.", "The strongest bonds set the cubic forces' share, which says little of a loosely held atom.", "The carriers' medians are weighted by the heat that each mode carries, and that of the free path needn't be the product of the other two. These medians follow whichever modes still carry the heat, so more scattering can raise them.", "Branches are counted from the lowest at each wavevector.", "The phonons' mesh has 1,445 wavevectors, and a listed mode's share of the heat is that of all its equivalent wavevectors together. The modes nearest Γ also stand for the longer waves that the mesh misses, so their shares, and those of the lowest frequencies, depend on the mesh. The four-phonon rates are sampled at random, so the lifetime and share of a mode that is scattered mostly that way can be far off.", "Tunnelling between branches is in the conductivity, and is left out of the shares of the heat and of the medians.", "The grains' walls are taken to scatter every phonon. The values by axis within one grain include tunnelling.", "An element's sites are numbered in the order in which the structure lists them.", "The heat capacity and the diffusivity too are the vibrations' alone.", "Wavevectors q are in the reciprocal axes of the conventional cell.", "The values leave out spin–orbit coupling.", "The remaining notes are on the crystal's structure and ground state.", "Without a U, the gap in r²SCAN+rVV10 of a compound with moments on an open d shell can be several times too narrow.", "With spin–orbit coupling a gap in r²SCAN+rVV10 is usually too narrow, so it needn't be nearer the real one than the gap without.", "r²SCAN+rVV10 can choose the wrong magnetic order, or give one to a crystal that really has none."], "caution": "Some of these results are doubtful; see the notes after them.", "values": {"conductivity_W_per_m_K": 8.0, "conductivity_by_axis_W_per_m_K": {"a": 7.7, "b": 7.7, "c": 8.6}, "isotopically_pure_conductivity_W_per_m_K": 8.1, "conductivity_in_100_nm_grains_W_per_m_K": 3.2, "conductivity_by_axis_within_one_100_nm_grain_W_per_m_K": {"a": 3.3, "b": 3.3, "c": 2.9}, "frequency_below_which_heat_is_carried_in_100_nm_grains_cm-1": {"50%": 39, "90%": 80}, "percent_of_heat_by_the_lowest_three_branches_in_100_nm_grains": 48, "lattice_thermal_diffusivity_mm2_per_s": 6.3, "isochoric_heat_capacity_MJ_per_m3_K": 1.26, "heat_carriers": {"median_free_path_nm": 210, "median_speed_km_per_s": 1.7, "median_lifetime_ps": 110, "percent_of_heat_capacity_that_carries_half_the_heat": 0.68}, "frequency_below_which_heat_is_carried_cm-1": {"50%": 26, "90%": 55}, "percent_of_heat_by_frequency_cm-1": {"0 to 10": 7, "10 to 20": 24, "20 to 30": 30, "30 to 40": 17, "40 to 50": 8, "50 to 60": 6, "60 to 70": 2, "70 to 80": 1, "over 80": 4}, "percent_of_heat_by_branch": {"1": 18, "2": 23, "3": 32, "4": 7, "5": 6, "6": 2, "7 to 24": 12}, "modes_that_carry_the_most_heat": [{"branch": 3, "at": "q = (1/17, 0, 1/5)", "equivalent_wavevectors": 8, "frequency_cm-1": 26, "speed_km_per_s": 3.7, "lifetime_ps": 370, "percent_of_heat": 9.4}, {"branch": 3, "at": "q = (1/17, 0, 0)", "equivalent_wavevectors": 4, "frequency_cm-1": 15, "speed_km_per_s": 3.4, "lifetime_ps": 390, "percent_of_heat": 4.3}, {"branch": 3, "at": "q = (0, 0, 1/5)", "equivalent_wavevectors": 2, "frequency_cm-1": 18, "speed_km_per_s": 3.3, "lifetime_ps": 480, "percent_of_heat": 3.3}, {"branch": 3, "at": "q = (1/17, 1/17, 1/5)", "equivalent_wavevectors": 8, "frequency_cm-1": 29, "speed_km_per_s": 3.4, "lifetime_ps": 160, "percent_of_heat": 3.1}, {"branch": 3, "at": "q = (1/17, 1/17, 0)", "equivalent_wavevectors": 4, "frequency_cm-1": 21, "speed_km_per_s": 3.3, "lifetime_ps": 300, "percent_of_heat": 2.8}, {"branch": 2, "at": "q = (1/17, 0, 0)", "equivalent_wavevectors": 4, "frequency_cm-1": 9, "speed_km_per_s": 2.1, "lifetime_ps": 480, "percent_of_heat": 2.1}, {"branch": 2, "at": "q = (1/17, 0, 1/5)", "equivalent_wavevectors": 8, "frequency_cm-1": 11, "speed_km_per_s": 1.6, "lifetime_ps": 350, "percent_of_heat": 1.7}, {"branch": 2, "at": "q = (2/17, 1/17, 1/5)", "equivalent_wavevectors": 16, "frequency_cm-1": 18, "speed_km_per_s": 1.9, "lifetime_ps": 160, "percent_of_heat": 1.7}], "heat_capacity_weighted_anharmonic_linewidth_percent_of_frequency": 1.2, "cubic_forces_at_classical_thermal_displacements_percent_of_harmonic": 25, "four_phonon_percent_of_heat_carrying_phonons_scattering": 38, "tunnelling_percent_of_conductivity": 1}, "structure": {"cell": {"a": 4.462, "c": 12.656}, "sites": [["Mg", "1a", 0, 0, 0], ["Mn", "1d", 0, 0, 0.5], ["Mn", "2f", 0.5, 0.5, 0.2537], ["Te", "2g", 0, 0.5, 0.1307], ["Te", "2g", 0, 0.5, 0.6231]], "relaxed_in": "r²SCAN+rVV10", "starting_structure": "a calculated one from the Alexandria database"}, "ground_state": {"method": "r²SCAN+rVV10", "program": "dft", "energy_above_hull_meV_per_atom": 25, "magnetic_order": "antiferromagnetic"}, "notes_on_the_results": {"notes": ["The forces are those of the antiferromagnetic state that was calculated, at 0 K. Its spins then have less symmetry than the crystal, so the fit averages the force constants over their domains, and misses the harmonic forces by 2.0%. Heat that the spins carry is left out, and so is their scattering of phonons. That scattering would lower the lattice's part, above all where the spins are disordered. In our test at 300 K, MnF₂, MnO and MnTe, and NiO and Fe₂O₃ with a U, came out at 0.7 to 1.4 times their measured conductivities, but Cr₂O₃ at 3.4 times.", "The conductivity would be 86% higher without four-phonon scattering, and unchanged in the relaxation-time approximation. The rise without four-phonon scattering is more than those collisions' share suggests, partly since it rests on modes with little other scattering, which are sampled coarsely.", "Our own correction for the longest sound waves, which phono3py's mesh samples poorly, gives 13% of the conductivity.", "By the fitted force constants, the lowest optical mode at Γ is 39 cm⁻¹, moving the atoms mostly perpendicular to c, with 69% of its kinetic energy on Te (35% on Te1 and 34% on Te2) and 30% on Mn (28% on Mn2); and the lowest mode of the waves that double the cell, at Z, is 23 cm⁻¹, moving the atoms mostly perpendicular to c, with 73% of its kinetic energy on Te (55% on Te1 and 17% on Te2) and 23% on Mn (16% on Mn2). Under 40 cm⁻¹ the fit can be off by tens of cm⁻¹, and can hide a weak instability. A mode can be low because its atoms are heavy, so these shares needn't show which atom is held most loosely.", "A separate calculation of its harmonic spectrum, by frozen waves, found no imaginary mode at its own wavevectors."]}, "run_times": {"this_property": ["Drawing of randomly displaced supercells: 2 s on 4 vCPUs (AMD EPYC).", "r²SCAN+rVV10 single point, 72 runs (spin-polarised): from 23 s (48 atoms, 6 k-points) to 1.9 min (80 atoms, 2×2×2 k-mesh) on 16 vCPUs, summing to 64 min.", "PBEsol+U single point, 2 runs (16 atoms, spin-polarised): 17 s (18 k-points) and 20 s (64 k-points) on 4 vCPUs (AMD EPYC).", "PBEsol+U relaxation (16 atoms, 18 k-points, spin-polarised, 5 steps): 26 s on 4 vCPUs (AMD EPYC).", "PBEsol+U single point with band energies (16 atoms, 64 k-points, bands at 34 k-points, spin-polarised): 29 s on 16 vCPUs (AMD EPYC).", "PBEsol+U single point with band energies (16 atoms, 64 k-points, bands at 3 k-points, spin-polarised): 26 s on 4 vCPUs (AMD EPYC).", "PBEsol+U DFPT permittivity and Born charges with their ground state (16 atoms, 36 k-points, further k-points of its own for the field's response, spin-polarised): 75 s on 16 vCPUs (AMD EPYC).", "phono3py and FourPhonon, phonon Boltzmann transport with three-phonon scattering and randomly sampled four-phonon processes, after a fit of force constants to given forces (8 atoms, 1,445 three-phonon q-points): 4.1 min on 16 vCPUs (AMD EPYC).", "Together these used 19 vCPU-hours."]}}